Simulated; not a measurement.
{"formula": "TiTaF", "space_group": "Cm", "property": "electric field gradients and quadrupole couplings", "method": {"name": "r²SCAN+rVV10", "program": "dft", "known_error": "In our tests on 74 crystals, 83 quadrupole couplings of various elements lay typically 10% from the measured ones, and within 25% four times in five, though small ones can be far off."}, "notes": ["The gradients are for atoms at rest. Vzz is the tensor's principal value of largest size. A coupling is the size of eQVzz/h, for the isotope's tabulated quadrupole moment Q (Stone, IAEA, INDC(NDS)-0833, 2021). A site's number counts its element's sites in the structure's order.", "Spin–orbit coupling is left out, which can move the gradients at and beside Ta. In our tests it moved some heavy elements' by next to nothing, and Bi's in Bi₂Se₃ by over half."], "caution": "Some of these results are doubtful; see the notes after them.", "values": {"sites": {"Ti1": {"Vzz_1e21_V_per_m2": 1.37, "asymmetry": 0.94, "Vzz_axis": "at 85° to its shortest bond (to F)", "isotope": "49Ti", "quadrupole_coupling_size_MHz": 8.2, "highest_NQR_line_MHz": 1.59}, "Ti2": {"Vzz_1e21_V_per_m2": 1.38, "asymmetry": 0.95, "Vzz_axis": "at 85° to its shortest bond (to F)", "isotope": "49Ti", "quadrupole_coupling_size_MHz": 8.25, "highest_NQR_line_MHz": 1.6}, "Ta1": {"Vzz_1e21_V_per_m2": 3.56, "asymmetry": 0.11, "isotope": "181Ta", "quadrupole_coupling_size_MHz": 273, "highest_NQR_line_MHz": 58.4}, "Ta2": {"Vzz_1e21_V_per_m2": 3.55, "asymmetry": 0.12, "isotope": "181Ta", "quadrupole_coupling_size_MHz": 272, "highest_NQR_line_MHz": 58.2}, "F1": {"Vzz_1e21_V_per_m2": -1.68, "asymmetry": 0.78}, "F2": {"Vzz_1e21_V_per_m2": -1.76, "asymmetry": 0.74}}}, "structure": {"cell": {"a": 4.884, "b": 3.065, "c": 11.762, "beta": 93.14}, "sites": [["Ti", "2a", 0, 0, 0], ["Ti", "2a", 0.4201, 0, 0.4056], ["Ta", "2a", 0.0216, 0, 0.5997], ["Ta", "2a", 0.5489, 0, 0.8059], ["F", "2a", 0.3516, 0, 0.1047], ["F", "2a", 0.7442, 0, 0.301]], "relaxed_in": "r²SCAN+rVV10", "starting_structure": "a calculated one from the Alexandria database"}, "ground_state": {"method": "r²SCAN+rVV10", "program": "dft", "energy_above_hull_meV_per_atom": 69, "magnetic_order": "none"}, "notes_on_the_results": {"notes": ["At Ta1, Ta2, F1 and F2, a coarser mesh of k-points may change the gradient by up to a quarter, or by 0.04 × 10²¹ V/m² where it is small.", "Where the asymmetry is near 1, Vzz's sign and axis say little."]}, "run_times": {"this_property": ["r²SCAN+rVV10 single point with electric field gradients, 2 runs (6 atoms): 22 s (2,160 k-points) and 37 s (4,320 k-points) on 16 vCPUs (AMD EPYC)."]}}